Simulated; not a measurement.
{"formula": "C26H24CuN6O6", "space_group": "P-1", "property": "band gap", "method": {"name": "HSE06, without phonons or spin–orbit coupling", "program": "dft", "known_error": "In our tests on nine magnetic oxides of copper, HSE06's gap was always wider than the measured one, by 1.4 eV on average."}, "notes": ["The least direct gap is taken within one spin.", "Excitations within a partly filled d shell can absorb light far below this gap.", "Coordinates of k are in the reciprocal axes of the conventional cell.", "The remaining notes are on the crystal's structure and ground state.", "r²SCAN binds monovalent Cu in oxides too weakly against divalent Cu and the metal, by about 0.1 eV for each Cu atom in our test against measurement. So it makes Cu₂O unstable against CuO and Cu, though the real one is stable.", "r²SCAN+rVV10 can choose the wrong magnetic order, or give one to a crystal that really has none."], "caution": "The crystal's structure or ground state is in some doubt; see the notes after the results.", "values": {"band_gap_eV": 3.75, "gap_type": "indirect, but nearly direct", "valence_top_at": "zone-boundary point k = (0.5, 0.5, 0.5)", "conduction_bottom_at": "Γ", "least_direct_gap_eV": 3.77, "least_direct_gap_at": "Γ", "sizes_of_the_largest_moments_within_atomic_spheres_μB": {"Cu": 0.72}}, "structure": {"cell": {"a": 7.943, "b": 8.238, "c": 9.954, "alpha": 77.03, "beta": 71.19, "gamma": 82.76}, "sites": [["N", "2i", 0.1544, 0.0437, 0.1047], ["N", "2i", 0.4101, 0.6429, 0.2849], ["N", "2i", 0.4565, 0.1958, 0.3234], ["H", "2i", 0.0251, 0.0455, 0.6975], ["H", "2i", 0.0282, 0.643, 0.5596], ["H", "2i", 0.0828, 0.4458, 0.13], ["H", "2i", 0.14, 0.0424, 0.4453], ["H", "2i", 0.1518, 0.5949, 0.3093], ["H", "2i", 0.2278, 0.4593, 0.9483], ["H", "2i", 0.2268, 0.7325, 0.6751], ["H", "2i", 0.3026, 0.5108, 0.0809], ["H", "2i", 0.3499, 0.1363, 0.9178], ["H", "2i", 0.3433, 0.2996, 0.7144], ["H", "2i", 0.4193, 0.7721, 0.7443], ["H", "2i", 0.4657, 0.7766, 0.9572], ["Cu", "1a", 0, 0, 0], ["C", "2i", 0.0983, 0.0172, 0.2497], ["C", "2i", 0.1275, 0.6965, 0.0053], ["C", "2i", 0.1861, 0.5161, 0.0436], ["C", "2i", 0.1689, 0.6556, 0.5033], ["C", "2i", 0.1905, 0.0654, 0.3291], ["C", "2i", 0.2386, 0.6277, 0.3628], ["C", "2i", 0.2802, 0.7065, 0.5665], ["C", "2i", 0.3085, 0.1164, 0.0347], ["C", "2i", 0.3514, 0.1426, 0.2562], ["C", "2i", 0.4045, 0.2162, 0.4643], ["C", "2i", 0.4107, 0.1657, 0.105], ["C", "2i", 0.4589, 0.7259, 0.4863], ["C", "2i", 0.4834, 0.31, 0.6529], ["O", "2i", 0.0005, 0.2413, 0.9024], ["O", "2i", 0.2097, 0.7828, 0.8859], ["O", "2i", 0.2542, 0.1899, 0.5472]], "relaxed_in": "r²SCAN+rVV10", "starting_structure": "a measured one from the Crystallography Open Database"}, "ground_state": {"method": "r²SCAN+rVV10", "program": "dft", "energy_above_hull_meV_per_atom": 203, "band_gap_eV": 1.82, "magnetic_order": "ferromagnetic", "kind_of_order_is_decided_in_this_method": false}, "notes_on_the_results": {"notes": ["Both edges belong to the majority spin.", "The remaining notes are on the crystal's structure and ground state.", "Its volume ends 5% smaller than in the measured structure from which it began. The calculation leaves out thermal and zero-point expansion.", "The magnetic order is undecided, since the lowest states are too close to rank with confidence. The spins lie 7.9 Å or more apart and hardly couple, so they would be paramagnetic at all but the lowest temperatures."]}, "run_times": {"this_property": ["HSE06 single point with band energies (63 atoms, 12 k-points, bands at 4 k-points, spin-polarised): 1.9 min on 32 vCPUs (Intel Xeon)."]}}